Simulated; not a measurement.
{"formula": "In2GaAs3", "space_group": "I-4m2", "property": "band gap under pressure", "method": {"name": "r²SCAN+rVV10, from cells of slightly less and more volume with the shape and atoms relaxed, at 0 K", "program": "dft", "known_error": "In our tests of r²SCAN on nine mostly stiff crystals without moments, the gap's dE/d ln V was on average 1.0 eV from the measured one and its dE/dP 7 meV per GPa, though a soft crystal's error per GPa can be many times that."}, "caution": "The crystal's structure or ground state is in some doubt; see the notes after the results.", "structure": {"cell": {"a": 4.19, "c": 17.892}, "sites": [["In", "4e", 0, 0, 0.3373], ["Ga", "2a", 0, 0, 0], ["As", "2c", 0, 0.5, 0.25], ["As", "4f", 0, 0.5, 0.5748]], "relaxed_in": "r²SCAN+rVV10", "starting_structure": "a calculated one from the Materials Project"}, "values": {"gap_slope_with_pressure_meV_per_GPa": 90.8, "gap_slope_with_log_volume_eV": -5.83, "least_direct_gap_slope_with_log_volume_eV": -5.83, "hydrostatic_bulk_modulus_GPa": 64.1}, "ground_state": {"method": "r²SCAN+rVV10", "program": "dft", "energy_above_hull_meV_per_atom": 21, "band_gap_eV": 0.25, "magnetic_order": "none"}, "notes_on_the_results": {"notes": ["With 1% less and more volume (steps of 0.01 in ln V), and the shape and atoms relaxed, the pressure changes by +0.66 and −0.63 GPa, which is a bulk modulus of 64.1 GPa. Each 1% of volume changes a by 0.35% and c by 0.31%.", "The r²SCAN+rVV10 gap changes by +58 meV when squeezed and by −58 meV when stretched, so dE/d ln V is −5.83 eV and dE/dP is 90.8 meV per GPa.", "The gap stays direct, so the least direct gap has nearly the same slope.", "The remaining notes are on the crystal's structure and ground state.", "In r²SCAN+rVV10, a gap as narrow as this crystal's is often half the real one, or less."]}, "run_times": {"this_property": ["r²SCAN+rVV10 relaxation in a fixed cell, 5 runs (6 atoms, 243 k-points): from 9 s (1 step) to 24 s (4 steps) on 4 vCPUs (AMD EPYC), summing to 78 s.", "r²SCAN+rVV10 single point with band energies, 3 runs (6 atoms, 144 k-points): from 12 s to 15 s (both of those: bands at 87 k-points) on 4 vCPUs (AMD EPYC), summing to 40 s.", "Together these used 7.9 vCPU-minutes."]}}